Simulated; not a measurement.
{"formula": "Zr2CoSi", "space_group": "Amm2", "property": "altermagnetism and spin splitting", "method": {"name": "r²SCAN", "program": "dft", "known_error": "Its classing of a given order agreed with a second analysis for all 137 antiferromagnets in our tests, so it is as sure as the calculated order and structure."}, "notes": ["The remaining notes are on the crystal's structure and ground state.", "r²SCAN puts the magnetic metals Cr, Fe and Co too low in energy beside many of their compounds, so one that has been made can seem unstable, most of all where that element is among its competing phases.", "r²SCAN can give a metal moments that are too large, or that the real one lacks, and can choose the wrong order."], "values": {"is_altermagnet": false, "largest_spin_moment_within_a_sphere_μB": 1.38}, "structure": {"cell": {"a": 3.846, "b": 3.631, "c": 10.03}, "sites": [["Zr", "2a", 0, 0, 0], ["Zr", "2b", 0.5, 0, 0.2863], ["Co", "2a", 0, 0, 0.7251], ["Si", "2b", 0.5, 0, 0.5714]], "relaxed_in": "r²SCAN", "starting_structure": "a calculated one from the Alexandria database"}, "ground_state": {"method": "r²SCAN", "program": "dft", "energy_above_hull_meV_per_atom": 72, "magnetic_order": "antiferromagnetic"}, "notes_on_the_results": {"notes": ["In the calculated order, spins are parallel out to 3.63 Å, and opposed in all of the Co–Co pairs at 3.85 Å and in all at 5.29 Å. The real crystal's pattern can be another.", "It isn't an altermagnet, since a translation takes one spin's atoms to the other's, which makes the two spins' bands the same at every k-point. None of the orders that were searched is one."]}}